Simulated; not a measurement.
{"material": "amorphous SmTaO₄ on 4H-SiC", "family": "amorphous insulators on GaN and silicon carbide", "design": {"channel": "4H-SiC", "host": "Ta", "guest": "Sm", "share": 0.5, "nitrogen": 0}, "what": "one periodic stack of amorphous SmTaO₄ and 4H-SiC(0001), with two interfaces", "formula": "Sm15Ta15C120H24O72Si120", "method": "Quenched from the melt with the learned potential PET-MAD, and partly relaxed in r²SCAN (our DFT code) with the channel's inner planes held. The barriers use this stack's line-up, HSE06 edges for the channel, and dielectric-dependent PBE0 edges for the vibrating glass. The channel is two mirrored halves, whose backs are capped with hydrogen and face each other across a gap.", "check_against_measurements": {"summary": "Barriers for holes were compared with 18 photoemission values from three groups, mostly of simple oxides on GaN. A change of insulator within one group's values was 0.63 eV off, against 1.03 eV for predicting no change, but among the metal oxides alone it was hardly better than predicting no change. Barriers for electrons failed the same check (1.6 eV off, no better than no change), and oxynitrides, the interface's own dipole and the other properties are unchecked.", "properties": {"barrier for holes": {"bar": "missed, with an error in a change of 0.63 eV, where 0.5 was allowed and predicting no change gives 1.03", "least_change_taken_as_resolved": "0.65 eV"}}, "failed": {"barrier for electrons": "an error in a change of 1.63 eV, against a bar of 0.50 and 1.60 for predicting no change"}}, "known_limit": "Against 12 measured cases on GaN and SiC, ten of this method's conduction edges were within about 0.8 eV, as often high as low. MgO's was about 3 eV too low, and that of an oxide of Al and Ti 1.5 eV too high. So a change in the barrier for electrons between insulators was no better than predicting none. Where our DFT code holds a lanthanide's 4f shell in the core, it uses pslibrary's PAW files with an added f projector. That projector was set by agreement with VASP, so a repeat in VASP isn't wholly independent.", "caveats": ["The learned potential treated Sm as Y. DFT has Sm with its 4f shell in the core, so the edges leave out any 4f levels.", "By our own rule, a cell is partly crystallised if its cations' strongest Bragg peak is over half a perfect crystal's. Glassy ones have 0.15 to 0.4 of it, and some lie between.", "The hybrid's gaps of these glasses can miss those of real films by about 2 eV either way. Silica's is 9.9 eV against a measured 8.9 (Afanas'ev and Stesmans, 2000), and MgO's barriers on GaN are 2.3 eV for holes and 0.1 for electrons, against a measured 1.2 and 2.8 (Supardan and colleagues, 2019)."], "quench_ps": 13.8, "partly_crystallised": false, "strongest_bragg_peak_of_the_cations": 0.326, "barriers_ev": {"electrons": 0.032, "holes": 2.582}, "r2scan_gap_at_one_k_point_ev": 2.228, "largest_force_left_ev_angstrom": 0.323, "structure_from_learned_potential": {"lattice_angstrom": [[9.228, 5.328, 0.0], [-9.228, 5.328, 0.0], [0.0, 0.0, 44.933]], "sites_fractional": [["Si", 0.9995, 0.5038, 0.6115], ["Si", 0.1675, 0.8361, 0.6116], ["Si", 0.0001, 0.9996, 0.6084], ["Si", 0.1699, 0.3366, 0.6106], ["Si", 0.3304, 0.6695, 0.6118], ["Si", 0.335, 0.167, 0.6081], ["Si", 0.5001, 0.496, 0.6097], ["Si", 0.6604, 0.8265, 0.6083], ["Si", 0.5018, 0.0033, 0.6118], ["Si", 0.6706, 0.3341, 0.6095], ["Si", 0.831, 0.6645, 0.6099], ["Si", 0.8307, 0.1661, 0.6111], ["C", 0.1653, 0.6682, 0.5969], ["C", 0.3337, 0.9998, 0.5962], ["C", 0.1663, 0.168, 0.5957], ["C", 0.3337, 0.5026, 0.5967], ["C", 0.4971, 0.834, 0.5964], ["C", 0.502, 0.3316, 0.5955], ["C", 0.6659, 0.6635, 0.5951], ["C", 0.8319, 0.9982, 0.5965], ["C", 0.6673, 0.1669, 0.5957], ["C", 0.8348, 0.5012, 0.5956], ["C", 0.9992, 0.8329, 0.5966], ["C", 0.0008, 0.3352, 0.598], ["Si", 0.1665, 0.6669, 0.5546], ["Si", 0.3337, 0.9996, 0.5542], ["Si", 0.1665, 0.1671, 0.5536], ["Si", 0.3331, 0.5008, 0.5544], ["Si", 0.4988, 0.8334, 0.5543], ["Si", 0.5006, 0.3329, 0.5537], ["Si", 0.6665, 0.6658, 0.5536], ["Si", 0.8329, 0.9998, 0.554], ["Si", 0.6665, 0.1665, 0.5541], ["Si", 0.8338, 0.5002, 0.5539], ["Si", 0.9999, 0.8329, 0.5541], ["Si", 0.0002, 0.3341, 0.5548], ["C", 0.1667, 0.5, 0.54], ["C", 0.3333, 0.8333, 0.54], ["C", 0.1667, 1.0, 0.54], ["C", 0.3333, 0.3333, 0.54], ["C", 0.5, 0.6667, 0.54], ["C", 0.5, 0.1667, 0.54], ["C", 0.6667, 0.5, 0.54], ["C", 0.8333, 0.8333, 0.54], ["C", 0.6667, 1.0, 0.54], ["C", 0.8333, 0.3333, 0.54], ["C", 0.0, 0.6667, 0.54], ["C", 0.0, 0.1667, 0.54], ["Si", 0.1667, 0.5, 0.4978], ["Si", 0.3333, 0.8333, 0.4978], ["Si", 0.1667, 1.0, 0.4978], ["Si", 0.3333, 0.3333, 0.4978], ["Si", 0.5, 0.6667, 0.4978], ["Si", 0.5, 0.1667, 0.4978], ["Si", 0.6667, 0.5, 0.4978], ["Si", 0.8333, 0.8333, 0.4978], ["Si", 0.6667, 1.0, 0.4978], ["Si", 0.8333, 0.3333, 0.4978], ["Si", 0.0, 0.6667, 0.4978], ["Si", 0.0, 0.1667, 0.4978], ["C", 0.1667, 0.6667, 0.4838], ["C", 0.3333, 0.0, 0.4838], ["C", 0.1667, 0.1667, 0.4838], ["C", 0.3333, 0.5, 0.4838], ["C", 0.5, 0.8333, 0.4838], ["C", 0.5, 0.3333, 0.4838], ["C", 0.6667, 0.6667, 0.4838], ["C", 0.8333, 0.0, 0.4838], ["C", 0.6667, 0.1667, 0.4838], ["C", 0.8333, 0.5, 0.4838], ["C", 0.0, 0.8333, 0.4838], ["C", 0.0, 0.3333, 0.4838], ["Si", 0.1667, 0.6667, 0.4418], ["Si", 0.3333, 0.0, 0.4418], ["Si", 0.1667, 0.1667, 0.4418], ["Si", 0.3333, 0.5, 0.4418], ["Si", 0.5, 0.8333, 0.4418], ["Si", 0.5, 0.3333, 0.4418], ["Si", 0.6667, 0.6667, 0.4418], ["Si", 0.8333, 0.0, 0.4418], ["Si", 0.6667, 0.1667, 0.4418], ["Si", 0.8333, 0.5, 0.4418], ["Si", 0.0, 0.8333, 0.4418], ["Si", 0.0, 0.3333, 0.4418], ["C", 1.0, 0.5, 0.4279], ["C", 0.1667, 0.8333, 0.4279], ["C", 0.0, 0.0, 0.4279], ["C", 0.1667, 0.3333, 0.4279], ["C", 0.3333, 0.6667, 0.4279], ["C", 0.3333, 0.1667, 0.4279], ["C", 0.5, 0.5, 0.4279], ["C", 0.6667, 0.8333, 0.4279], ["C", 0.5, 1.0, 0.4279], ["C", 0.6667, 0.3333, 0.4279], ["C", 0.8333, 0.6667, 0.4279], ["C", 0.8333, 0.1667, 0.4279], ["Si", 1.0, 0.5, 0.3857], ["Si", 0.1667, 0.8333, 0.3857], ["Si", 0.0, 0.0, 0.3857], ["Si", 0.1667, 0.3333, 0.3857], ["Si", 0.3333, 0.6667, 0.3857], ["Si", 0.3333, 0.1667, 0.3857], ["Si", 0.5, 0.5, 0.3857], ["Si", 0.6667, 0.8333, 0.3857], ["Si", 0.5, 1.0, 0.3857], ["Si", 0.6667, 0.3333, 0.3857], ["Si", 0.8333, 0.6667, 0.3857], ["Si", 0.8333, 0.1667, 0.3857], ["C", 0.1667, 0.6667, 0.3717], ["C", 0.3333, 0.0, 0.3717], ["C", 0.1667, 0.1667, 0.3717], ["C", 0.3333, 0.5, 0.3717], ["C", 0.5, 0.8333, 0.3717], ["C", 0.5, 0.3333, 0.3717], ["C", 0.6667, 0.6667, 0.3717], ["C", 0.8333, 0.0, 0.3717], ["C", 0.6667, 0.1667, 0.3717], ["C", 0.8333, 0.5, 0.3717], ["C", 0.0, 0.8333, 0.3717], ["C", 0.0, 0.3333, 0.3717], ["H", 0.1667, 0.6667, 0.3479], ["H", 0.3333, 0.0, 0.3479], ["H", 0.1667, 0.1667, 0.3479], ["H", 0.3333, 0.5, 0.3479], ["H", 0.5, 0.8333, 0.3479], ["H", 0.5, 0.3333, 0.3479], ["H", 0.6667, 0.6667, 0.3479], ["H", 0.8333, 0.0, 0.3479], ["H", 0.6667, 0.1667, 0.3479], ["H", 0.8333, 0.5, 0.3479], ["H", 0.0, 0.8333, 0.3479], ["H", 0.0, 0.3333, 0.3479], ["Si", 0.9938, 0.4997, 0.9992], ["Si", 0.1707, 0.8439, 0.9996], ["Si", 0.0016, 0.0098, 0.9973], ["Si", 0.1683, 0.3386, 0.9995], ["Si", 0.3351, 0.6685, 0.0001], ["Si", 0.3337, 0.1757, 0.0013], ["Si", 0.5022, 0.5042, 0.0001], ["Si", 0.67, 0.8333, 0.999], ["Si", 0.5042, 0.0026, 0.001], ["Si", 0.6651, 0.3384, 0.0024], ["Si", 0.8385, 0.6724, 0.0004], ["Si", 0.8329, 0.173, 0.9985], ["C", 0.1652, 0.6693, 0.0121], ["C", 0.3377, 0.0065, 0.0142], ["C", 0.1653, 0.1718, 0.0142], ["C", 0.3346, 0.5031, 0.0141], ["C", 0.5019, 0.8341, 0.0138], ["C", 0.501, 0.3393, 0.0152], ["C", 0.6693, 0.6691, 0.0142], ["C", 0.8329, 0.0053, 0.0124], ["C", 0.6687, 0.1712, 0.0142], ["C", 0.834, 0.5034, 0.0149], ["C", 0.0036, 0.8426, 0.0132], ["C", 0.9997, 0.3365, 0.0131], ["Si", 0.166, 0.6669, 0.0553], ["Si", 0.3338, 0.0009, 0.056], ["Si", 0.1657, 0.1672, 0.0558], ["Si", 0.3336, 0.5003, 0.056], ["Si", 0.5004, 0.8331, 0.0559], ["Si", 0.5001, 0.3346, 0.0566], ["Si", 0.667, 0.6671, 0.0559], ["Si", 0.8335, 0.0011, 0.0551], ["Si", 0.6674, 0.1671, 0.0562], ["Si", 0.8338, 0.5007, 0.0564], ["Si", 0.0008, 0.8357, 0.0554], ["Si", 0.9997, 0.3335, 0.0556], ["C", 0.1667, 0.5, 0.0699], ["C", 0.3333, 0.8333, 0.0699], ["C", 0.1667, 1.0, 0.0699], ["C", 0.3333, 0.3333, 0.0699], ["C", 0.5, 0.6667, 0.0699], ["C", 0.5, 0.1667, 0.0699], ["C", 0.6667, 0.5, 0.0699], ["C", 0.8333, 0.8333, 0.0699], ["C", 0.6667, 1.0, 0.0699], ["C", 0.8333, 0.3333, 0.0699], ["C", 0.0, 0.6667, 0.0699], ["C", 0.0, 0.1667, 0.0699], ["Si", 0.1667, 0.5, 0.1121], ["Si", 0.3333, 0.8333, 0.1121], ["Si", 0.1667, 1.0, 0.1121], ["Si", 0.3333, 0.3333, 0.1121], ["Si", 0.5, 0.6667, 0.1121], ["Si", 0.5, 0.1667, 0.1121], ["Si", 0.6667, 0.5, 0.1121], ["Si", 0.8333, 0.8333, 0.1121], ["Si", 0.6667, 1.0, 0.1121], ["Si", 0.8333, 0.3333, 0.1121], ["Si", 0.0, 0.6667, 0.1121], ["Si", 0.0, 0.1667, 0.1121], ["C", 0.1667, 0.6667, 0.1261], ["C", 0.3333, 0.0, 0.1261], ["C", 0.1667, 0.1667, 0.1261], ["C", 0.3333, 0.5, 0.1261], ["C", 0.5, 0.8333, 0.1261], ["C", 0.5, 0.3333, 0.1261], ["C", 0.6667, 0.6667, 0.1261], ["C", 0.8333, 0.0, 0.1261], ["C", 0.6667, 0.1667, 0.1261], ["C", 0.8333, 0.5, 0.1261], ["C", 0.0, 0.8333, 0.1261], ["C", 0.0, 0.3333, 0.1261], ["Si", 0.1667, 0.6667, 0.1681], ["Si", 0.3333, 0.0, 0.1681], ["Si", 0.1667, 0.1667, 0.1681], ["Si", 0.3333, 0.5, 0.1681], ["Si", 0.5, 0.8333, 0.1681], ["Si", 0.5, 0.3333, 0.1681], ["Si", 0.6667, 0.6667, 0.1681], ["Si", 0.8333, 0.0, 0.1681], ["Si", 0.6667, 0.1667, 0.1681], ["Si", 0.8333, 0.5, 0.1681], ["Si", 0.0, 0.8333, 0.1681], ["Si", 0.0, 0.3333, 0.1681], ["C", 1.0, 0.5, 0.182], ["C", 0.1667, 0.8333, 0.182], ["C", 0.0, 0.0, 0.182], ["C", 0.1667, 0.3333, 0.182], ["C", 0.3333, 0.6667, 0.182], ["C", 0.3333, 0.1667, 0.182], ["C", 0.5, 0.5, 0.182], ["C", 0.6667, 0.8333, 0.182], ["C", 0.5, 1.0, 0.182], ["C", 0.6667, 0.3333, 0.182], ["C", 0.8333, 0.6667, 0.182], ["C", 0.8333, 0.1667, 0.182], ["Si", 1.0, 0.5, 0.2241], ["Si", 0.1667, 0.8333, 0.2241], ["Si", 0.0, 0.0, 0.2241], ["Si", 0.1667, 0.3333, 0.2241], ["Si", 0.3333, 0.6667, 0.2241], ["Si", 0.3333, 0.1667, 0.2241], ["Si", 0.5, 0.5, 0.2241], ["Si", 0.6667, 0.8333, 0.2241], ["Si", 0.5, 1.0, 0.2241], ["Si", 0.6667, 0.3333, 0.2241], ["Si", 0.8333, 0.6667, 0.2241], ["Si", 0.8333, 0.1667, 0.2241], ["C", 0.1667, 0.6667, 0.2382], ["C", 0.3333, 0.0, 0.2382], ["C", 0.1667, 0.1667, 0.2382], ["C", 0.3333, 0.5, 0.2382], ["C", 0.5, 0.8333, 0.2382], ["C", 0.5, 0.3333, 0.2382], ["C", 0.6667, 0.6667, 0.2382], ["C", 0.8333, 0.0, 0.2382], ["C", 0.6667, 0.1667, 0.2382], ["C", 0.8333, 0.5, 0.2382], ["C", 0.0, 0.8333, 0.2382], ["C", 0.0, 0.3333, 0.2382], ["H", 0.1667, 0.6667, 0.262], ["H", 0.3333, 0.0, 0.262], ["H", 0.1667, 0.1667, 0.262], ["H", 0.3333, 0.5, 0.262], ["H", 0.5, 0.8333, 0.262], ["H", 0.5, 0.3333, 0.262], ["H", 0.6667, 0.6667, 0.262], ["H", 0.8333, 0.0, 0.262], ["H", 0.6667, 0.1667, 0.262], ["H", 0.8333, 0.5, 0.262], ["H", 0.0, 0.8333, 0.262], ["H", 0.0, 0.3333, 0.262], ["O", 0.0917, 0.409, 0.7322], ["Ta", 0.9079, 0.8081, 0.8591], ["Sm", 0.9922, 0.1687, 0.9275], ["O", 0.6689, 0.3399, 0.9657], ["O", 0.8586, 0.6096, 0.8512], ["O", 0.6499, 0.8078, 0.6444], ["Ta", 0.5557, 0.2224, 0.8711], ["O", 0.8944, 0.2048, 0.8271], ["O", 0.3536, 0.8618, 0.9134], ["Ta", 0.7913, 0.3362, 0.9354], ["O", 0.3902, 0.0572, 0.7778], ["O", 0.1682, 0.8423, 0.6475], ["O", 0.4988, 0.4853, 0.6451], ["O", 0.2096, 0.5291, 0.9126], ["Ta", 0.0939, 0.3108, 0.8336], ["O", 0.0019, 0.0348, 0.9615], ["O", 0.2498, 0.122, 0.7006], ["O", 0.5603, 0.8824, 0.759], ["Ta", 0.5372, 0.8835, 0.7198], ["O", 0.8821, 0.8875, 0.7755], ["Sm", 0.2096, 0.7597, 0.6863], ["O", 0.7441, 0.3193, 0.8577], ["Sm", 0.3057, 0.5204, 0.7507], ["O", 0.3016, 0.3566, 0.838], ["O", 0.4983, 0.5072, 0.9634], ["O", 0.6609, 0.4511, 0.6953], ["O", 0.0095, 0.6404, 0.7884], ["O", 0.7095, 0.0709, 0.7063], ["Sm", 0.3148, 0.2144, 0.798], ["Ta", 0.1486, 0.614, 0.806], ["O", 0.8542, 0.8002, 0.8977], ["O", 0.5227, 0.0283, 0.859], ["O", 0.007, 0.1603, 0.6963], ["O", 0.5068, 0.6532, 0.9152], ["O", 0.8408, 0.3448, 0.6998], ["O", 0.8032, 0.496, 0.9116], ["O", 0.9244, 0.3479, 0.9038], ["O", 0.3346, 0.6604, 0.9629], ["O", 0.3224, 0.1683, 0.6449], ["O", 0.0893, 0.2154, 0.8721], ["Sm", 0.9437, 0.7351, 0.752], ["Sm", 0.7025, 0.641, 0.9311], ["O", 0.9907, 0.5152, 0.6484], ["Sm", 0.2753, 0.888, 0.8704], ["O", 0.1692, 0.8539, 0.7332], ["Sm", 0.3756, 0.0582, 0.939], ["Ta", 0.1719, 0.164, 0.6681], ["O", 0.8763, 0.1505, 0.7592], ["O", 0.4301, 0.4843, 0.7142], ["O", 0.1021, 0.9249, 0.8543], ["Ta", 0.9246, 0.2484, 0.7204], ["O", 0.971, 0.4875, 0.962], ["Ta", 0.8687, 0.0352, 0.7929], ["Sm", 0.4594, 0.9174, 0.7977], ["O", 0.6723, 0.8216, 0.9629], ["Ta", 0.8405, 0.5194, 0.6742], ["O", 0.8461, 0.6701, 0.9649], ["Sm", 0.5957, 0.1812, 0.6825], ["Sm", 0.1542, 0.6754, 0.935], ["O", 0.6446, 0.8024, 0.7027], ["Ta", 0.5537, 0.4286, 0.7333], ["O", 0.4003, 0.1782, 0.8416], ["Sm", 0.744, 0.0504, 0.8584], ["O", 0.3244, 0.6722, 0.6486], ["O", 0.7227, 0.5658, 0.7509], ["O", 0.5072, 0.0172, 0.6476], ["O", 0.3367, 0.1911, 0.966], ["O", 0.1949, 0.1122, 0.7572], ["O", 0.9671, 0.6504, 0.7024], ["O", 0.3225, 0.0999, 0.8931], ["Ta", 0.9242, 0.501, 0.875], ["O", 0.8353, 0.9123, 0.8394], ["O", 0.3607, 0.6973, 0.7123], ["O", 0.076, 0.679, 0.889], ["O", 0.8208, 0.1534, 0.6469], ["O", 0.517, 0.0025, 0.9647], ["O", 0.6794, 0.9761, 0.8094], ["O", 0.6091, 0.199, 0.9128], ["O", 0.5064, 0.2301, 0.7299], ["Ta", 0.305, 0.0517, 0.7379], ["O", 0.5104, 0.3753, 0.8813], ["O", 0.2743, 0.7739, 0.83], ["O", 0.189, 0.8593, 0.9633], ["O", 0.0575, 0.4825, 0.8451], ["O", 0.1601, 0.438, 0.7975], ["O", 0.4201, 0.971, 0.7074], ["O", 0.0103, 0.0087, 0.6472], ["O", 0.428, 0.4044, 0.7686], ["O", 0.6887, 0.3435, 0.6459], ["Sm", 0.4754, 0.625, 0.6739], ["O", 0.2821, 0.3214, 0.9133], ["O", 0.0775, 0.1531, 0.8076], ["Ta", 0.3369, 0.5019, 0.9345], ["Ta", 0.3025, 0.2576, 0.8749], ["O", 0.1728, 0.3546, 0.9629], ["O", 0.1824, 0.3285, 0.6481], ["O", 0.8287, 0.6523, 0.6467], ["Sm", 0.5687, 0.8845, 0.9294], ["Sm", 0.8029, 0.9769, 0.6723], ["O", 0.8335, 0.1969, 0.9606], ["O", 0.7707, 0.0274, 0.9052], ["O", 0.2976, 0.6969, 0.7775]]}, "structure_after_r2scan": {"lattice_angstrom": [[9.228, 5.328, 0.0], [-9.228, 5.328, 0.0], [0.0, 0.0, 44.933]], "sites_fractional": [["Si", 0.0015, 0.5022, 0.6114], ["Si", 0.1697, 0.8333, 0.6113], ["Si", 0.0049, 0.998, 0.6079], ["Si", 0.1723, 0.333, 0.6108], ["Si", 0.333, 0.6644, 0.6111], ["Si", 0.3382, 0.1648, 0.6076], ["Si", 0.5023, 0.4922, 0.6085], ["Si", 0.66, 0.8226, 0.6081], ["Si", 0.5009, 0.9981, 0.6103], ["Si", 0.6719, 0.3322, 0.6083], ["Si", 0.8317, 0.6628, 0.6093], ["Si", 0.8302, 0.1629, 0.6114], ["C", 0.1677, 0.6655, 0.5968], ["C", 0.334, 0.9972, 0.5956], ["C", 0.1693, 0.1664, 0.5954], ["C", 0.3351, 0.4986, 0.5964], ["C", 0.4979, 0.8303, 0.5957], ["C", 0.5034, 0.3286, 0.5945], ["C", 0.667, 0.6616, 0.5946], ["C", 0.8338, 0.9958, 0.5971], ["C", 0.6681, 0.1641, 0.5954], ["C", 0.8368, 0.5001, 0.5953], ["C", 0.0008, 0.8304, 0.5964], ["C", 0.002, 0.3324, 0.5987], ["Si", 0.1669, 0.6665, 0.5545], ["Si", 0.3336, 0.9992, 0.5539], ["Si", 0.1671, 0.167, 0.5534], ["Si", 0.3332, 0.5, 0.5542], ["Si", 0.4988, 0.8325, 0.554], ["Si", 0.5007, 0.3322, 0.5532], ["Si", 0.6667, 0.6655, 0.5533], ["Si", 0.8332, 0.9992, 0.5542], ["Si", 0.6667, 0.166, 0.5539], ["Si", 0.8343, 0.5002, 0.5537], ["Si", 0.0001, 0.8324, 0.554], ["Si", 0.0004, 0.3337, 0.5549], ["C", 0.1667, 0.5, 0.54], ["C", 0.3333, 0.8333, 0.54], ["C", 0.1667, 1.0, 0.54], ["C", 0.3333, 0.3333, 0.54], ["C", 0.5, 0.6667, 0.54], ["C", 0.5, 0.1667, 0.54], ["C", 0.6667, 0.5, 0.54], ["C", 0.8333, 0.8333, 0.54], ["C", 0.6667, 1.0, 0.54], ["C", 0.8333, 0.3333, 0.54], ["C", 0.0, 0.6667, 0.54], ["C", 0.0, 0.1667, 0.54], ["Si", 0.1667, 0.5, 0.4978], ["Si", 0.3333, 0.8333, 0.4978], ["Si", 0.1667, 1.0, 0.4978], ["Si", 0.3333, 0.3333, 0.4978], ["Si", 0.5, 0.6667, 0.4978], ["Si", 0.5, 0.1667, 0.4978], ["Si", 0.6667, 0.5, 0.4978], ["Si", 0.8333, 0.8333, 0.4978], ["Si", 0.6667, 1.0, 0.4978], ["Si", 0.8333, 0.3333, 0.4978], ["Si", 0.0, 0.6667, 0.4978], ["Si", 0.0, 0.1667, 0.4978], ["C", 0.1667, 0.6667, 0.4838], ["C", 0.3333, 0.0, 0.4838], ["C", 0.1667, 0.1667, 0.4838], ["C", 0.3333, 0.5, 0.4838], ["C", 0.5, 0.8333, 0.4838], ["C", 0.5, 0.3333, 0.4838], ["C", 0.6667, 0.6667, 0.4838], ["C", 0.8333, 0.0, 0.4838], ["C", 0.6667, 0.1667, 0.4838], ["C", 0.8333, 0.5, 0.4838], ["C", 0.0, 0.8333, 0.4838], ["C", 0.0, 0.3333, 0.4838], ["Si", 0.1667, 0.6667, 0.4418], ["Si", 0.3333, 0.0, 0.4418], ["Si", 0.1667, 0.1667, 0.4418], ["Si", 0.3333, 0.5, 0.4418], ["Si", 0.5, 0.8333, 0.4418], ["Si", 0.5, 0.3333, 0.4418], ["Si", 0.6667, 0.6667, 0.4418], ["Si", 0.8333, 0.0, 0.4418], ["Si", 0.6667, 0.1667, 0.4418], ["Si", 0.8333, 0.5, 0.4418], ["Si", 0.0, 0.8333, 0.4418], ["Si", 0.0, 0.3333, 0.4418], ["C", 1.0, 0.5, 0.4279], ["C", 0.1667, 0.8333, 0.4279], ["C", 0.0, 0.0, 0.4279], ["C", 0.1667, 0.3333, 0.4279], ["C", 0.3333, 0.6667, 0.4279], ["C", 0.3333, 0.1667, 0.4279], ["C", 0.5, 0.5, 0.4279], ["C", 0.6667, 0.8333, 0.4279], ["C", 0.5, 1.0, 0.4279], ["C", 0.6667, 0.3333, 0.4279], ["C", 0.8333, 0.6667, 0.4279], ["C", 0.8333, 0.1667, 0.4279], ["Si", 1.0, 0.5, 0.3857], ["Si", 0.1667, 0.8333, 0.3857], ["Si", 0.0, 0.0, 0.3857], ["Si", 0.1667, 0.3333, 0.3857], ["Si", 0.3333, 0.6667, 0.3857], ["Si", 0.3333, 0.1667, 0.3857], ["Si", 0.5, 0.5, 0.3857], ["Si", 0.6667, 0.8333, 0.3857], ["Si", 0.5, 1.0, 0.3857], ["Si", 0.6667, 0.3333, 0.3857], ["Si", 0.8333, 0.6667, 0.3857], ["Si", 0.8333, 0.1667, 0.3857], ["C", 0.1667, 0.6667, 0.3717], ["C", 0.3333, 0.0, 0.3717], ["C", 0.1667, 0.1667, 0.3717], ["C", 0.3333, 0.5, 0.3717], ["C", 0.5, 0.8333, 0.3717], ["C", 0.5, 0.3333, 0.3717], ["C", 0.6667, 0.6667, 0.3717], ["C", 0.8333, 0.0, 0.3717], ["C", 0.6667, 0.1667, 0.3717], ["C", 0.8333, 0.5, 0.3717], ["C", 0.0, 0.8333, 0.3717], ["C", 0.0, 0.3333, 0.3717], ["H", 0.1667, 0.6667, 0.3479], ["H", 0.3333, 0.0, 0.3479], ["H", 0.1667, 0.1667, 0.3479], ["H", 0.3333, 0.5, 0.3479], ["H", 0.5, 0.8333, 0.3479], ["H", 0.5, 0.3333, 0.3479], ["H", 0.6667, 0.6667, 0.3479], ["H", 0.8333, 0.0, 0.3479], ["H", 0.6667, 0.1667, 0.3479], ["H", 0.8333, 0.5, 0.3479], ["H", 0.0, 0.8333, 0.3479], ["H", 0.0, 0.3333, 0.3479], ["Si", 0.992, 0.4968, 0.0003], ["Si", 0.1674, 0.8434, 0.0005], ["Si", 0.9973, 0.0031, 0.9987], ["Si", 0.1666, 0.3376, 0.9997], ["Si", 0.3325, 0.6698, 0.0003], ["Si", 0.3291, 0.1768, 0.0017], ["Si", 0.4983, 0.5052, 0.9986], ["Si", 0.6644, 0.8353, 0.0003], ["Si", 0.4994, 0.0025, 0.0015], ["Si", 0.6616, 0.3347, 0.0018], ["Si", 0.8359, 0.6695, 0.9997], ["Si", 0.8311, 0.1691, 1.0], ["C", 0.1624, 0.6685, 0.0122], ["C", 0.3344, 0.0074, 0.0145], ["C", 0.1606, 0.1695, 0.0146], ["C", 0.3322, 0.5033, 0.014], ["C", 0.4978, 0.8348, 0.0145], ["C", 0.4994, 0.3401, 0.0144], ["C", 0.6672, 0.6691, 0.0132], ["C", 0.8308, 0.003, 0.0134], ["C", 0.6664, 0.1694, 0.0145], ["C", 0.8303, 0.5008, 0.0144], ["C", 0.9992, 0.8377, 0.014], ["C", 0.9982, 0.3345, 0.0136], ["Si", 0.1655, 0.6665, 0.0555], ["Si", 0.3334, 0.0014, 0.0562], ["Si", 0.165, 0.1669, 0.0561], ["Si", 0.3334, 0.5002, 0.0559], ["Si", 0.4996, 0.8331, 0.0562], ["Si", 0.5001, 0.3351, 0.0562], ["Si", 0.6667, 0.6667, 0.0555], ["Si", 0.8331, 0.0007, 0.0557], ["Si", 0.6669, 0.1669, 0.0563], ["Si", 0.8327, 0.5002, 0.0562], ["Si", 0.9997, 0.8345, 0.0558], ["Si", 0.9996, 0.3331, 0.0559], ["C", 0.1667, 0.5, 0.0699], ["C", 0.3333, 0.8333, 0.0699], ["C", 0.1667, 1.0, 0.0699], ["C", 0.3333, 0.3333, 0.0699], ["C", 0.5, 0.6667, 0.0699], ["C", 0.5, 0.1667, 0.0699], ["C", 0.6667, 0.5, 0.0699], ["C", 0.8333, 0.8333, 0.0699], ["C", 0.6667, 1.0, 0.0699], ["C", 0.8333, 0.3333, 0.0699], ["C", 0.0, 0.6667, 0.0699], ["C", 0.0, 0.1667, 0.0699], ["Si", 0.1667, 0.5, 0.1121], ["Si", 0.3333, 0.8333, 0.1121], ["Si", 0.1667, 1.0, 0.1121], ["Si", 0.3333, 0.3333, 0.1121], ["Si", 0.5, 0.6667, 0.1121], ["Si", 0.5, 0.1667, 0.1121], ["Si", 0.6667, 0.5, 0.1121], ["Si", 0.8333, 0.8333, 0.1121], ["Si", 0.6667, 1.0, 0.1121], ["Si", 0.8333, 0.3333, 0.1121], ["Si", 0.0, 0.6667, 0.1121], ["Si", 0.0, 0.1667, 0.1121], ["C", 0.1667, 0.6667, 0.1261], ["C", 0.3333, 0.0, 0.1261], ["C", 0.1667, 0.1667, 0.1261], ["C", 0.3333, 0.5, 0.1261], ["C", 0.5, 0.8333, 0.1261], ["C", 0.5, 0.3333, 0.1261], ["C", 0.6667, 0.6667, 0.1261], ["C", 0.8333, 0.0, 0.1261], ["C", 0.6667, 0.1667, 0.1261], ["C", 0.8333, 0.5, 0.1261], ["C", 0.0, 0.8333, 0.1261], ["C", 0.0, 0.3333, 0.1261], ["Si", 0.1667, 0.6667, 0.1681], ["Si", 0.3333, 0.0, 0.1681], ["Si", 0.1667, 0.1667, 0.1681], ["Si", 0.3333, 0.5, 0.1681], ["Si", 0.5, 0.8333, 0.1681], ["Si", 0.5, 0.3333, 0.1681], ["Si", 0.6667, 0.6667, 0.1681], ["Si", 0.8333, 0.0, 0.1681], ["Si", 0.6667, 0.1667, 0.1681], ["Si", 0.8333, 0.5, 0.1681], ["Si", 0.0, 0.8333, 0.1681], ["Si", 0.0, 0.3333, 0.1681], ["C", 1.0, 0.5, 0.182], ["C", 0.1667, 0.8333, 0.182], ["C", 0.0, 0.0, 0.182], ["C", 0.1667, 0.3333, 0.182], ["C", 0.3333, 0.6667, 0.182], ["C", 0.3333, 0.1667, 0.182], ["C", 0.5, 0.5, 0.182], ["C", 0.6667, 0.8333, 0.182], ["C", 0.5, 1.0, 0.182], ["C", 0.6667, 0.3333, 0.182], ["C", 0.8333, 0.6667, 0.182], ["C", 0.8333, 0.1667, 0.182], ["Si", 1.0, 0.5, 0.2241], ["Si", 0.1667, 0.8333, 0.2241], ["Si", 0.0, 0.0, 0.2241], ["Si", 0.1667, 0.3333, 0.2241], ["Si", 0.3333, 0.6667, 0.2241], ["Si", 0.3333, 0.1667, 0.2241], ["Si", 0.5, 0.5, 0.2241], ["Si", 0.6667, 0.8333, 0.2241], ["Si", 0.5, 1.0, 0.2241], ["Si", 0.6667, 0.3333, 0.2241], ["Si", 0.8333, 0.6667, 0.2241], ["Si", 0.8333, 0.1667, 0.2241], ["C", 0.1667, 0.6667, 0.2382], ["C", 0.3333, 0.0, 0.2382], ["C", 0.1667, 0.1667, 0.2382], ["C", 0.3333, 0.5, 0.2382], ["C", 0.5, 0.8333, 0.2382], ["C", 0.5, 0.3333, 0.2382], ["C", 0.6667, 0.6667, 0.2382], ["C", 0.8333, 0.0, 0.2382], ["C", 0.6667, 0.1667, 0.2382], ["C", 0.8333, 0.5, 0.2382], ["C", 0.0, 0.8333, 0.2382], ["C", 0.0, 0.3333, 0.2382], ["H", 0.1667, 0.6667, 0.262], ["H", 0.3333, 0.0, 0.262], ["H", 0.1667, 0.1667, 0.262], ["H", 0.3333, 0.5, 0.262], ["H", 0.5, 0.8333, 0.262], ["H", 0.5, 0.3333, 0.262], ["H", 0.6667, 0.6667, 0.262], ["H", 0.8333, 0.0, 0.262], ["H", 0.6667, 0.1667, 0.262], ["H", 0.8333, 0.5, 0.262], ["H", 0.0, 0.8333, 0.262], ["H", 0.0, 0.3333, 0.262], ["O", 0.0983, 0.4144, 0.7276], ["Ta", 0.9273, 0.7541, 0.8619], ["Sm", 0.004, 0.1594, 0.9282], ["O", 0.6608, 0.3247, 0.9647], ["O", 0.8377, 0.5492, 0.8529], ["O", 0.6444, 0.7989, 0.644], ["Ta", 0.5744, 0.1896, 0.8704], ["O", 0.8791, 0.1771, 0.8209], ["O", 0.3173, 0.8549, 0.9138], ["Ta", 0.7976, 0.3243, 0.9379], ["O", 0.3981, 0.0224, 0.7746], ["O", 0.1712, 0.8379, 0.6472], ["O", 0.5052, 0.4739, 0.6436], ["O", 0.1775, 0.5324, 0.9163], ["Ta", 0.0738, 0.2659, 0.8299], ["O", 0.9898, 0.0072, 0.9626], ["O", 0.249, 0.0982, 0.7013], ["O", 0.6106, 0.9072, 0.7605], ["Ta", 0.5541, 0.8737, 0.7215], ["O", 0.8633, 0.8698, 0.7678], ["Sm", 0.2043, 0.7232, 0.6832], ["O", 0.7564, 0.2868, 0.8553], ["Sm", 0.306, 0.4891, 0.7509], ["O", 0.2811, 0.2953, 0.8365], ["O", 0.4889, 0.5167, 0.9622], ["O", 0.6572, 0.4353, 0.6952], ["O", 0.0362, 0.6277, 0.7892], ["O", 0.7206, 0.0614, 0.7056], ["Sm", 0.2901, 0.1425, 0.7986], ["Ta", 0.1669, 0.5898, 0.8067], ["O", 0.9463, 0.7891, 0.9029], ["O", 0.5493, 0.9941, 0.8683], ["O", 0.0222, 0.161, 0.6956], ["O", 0.4915, 0.6588, 0.9137], ["O", 0.8465, 0.3428, 0.6967], ["O", 0.846, 0.4886, 0.9121], ["O", 0.9027, 0.2924, 0.9034], ["O", 0.3356, 0.6696, 0.9634], ["O", 0.3318, 0.1652, 0.6448], ["O", 0.0517, 0.1772, 0.8688], ["Sm", 0.9564, 0.7241, 0.7521], ["Sm", 0.7356, 0.7292, 0.9312], ["O", 0.996, 0.5188, 0.6485], ["Sm", 0.2786, 0.88, 0.867], ["O", 0.1859, 0.8114, 0.7309], ["Sm", 0.3627, 0.065, 0.9388], ["Ta", 0.1834, 0.1581, 0.6686], ["O", 0.8802, 0.1607, 0.7559], ["O", 0.4361, 0.4557, 0.7153], ["O", 0.093, 0.8807, 0.8411], ["Ta", 0.9311, 0.2492, 0.7169], ["O", 0.9633, 0.4745, 0.963], ["Ta", 0.8487, 0.015, 0.785], ["Sm", 0.4784, 0.8983, 0.8007], ["O", 0.6604, 0.8361, 0.9641], ["Ta", 0.8335, 0.5139, 0.673], ["O", 0.8494, 0.6677, 0.9637], ["Sm", 0.5997, 0.1667, 0.6805], ["Sm", 0.0825, 0.6838, 0.9318], ["O", 0.6603, 0.793, 0.7042], ["Ta", 0.5551, 0.3948, 0.7351], ["O", 0.42, 0.1153, 0.8407], ["Sm", 0.7792, 0.0106, 0.8615], ["O", 0.327, 0.6569, 0.648], ["O", 0.7255, 0.5282, 0.753], ["O", 0.4999, 0.0007, 0.646], ["O", 0.3229, 0.1987, 0.9666], ["O", 0.1635, 0.0173, 0.758], ["O", 0.9556, 0.6458, 0.7014], ["O", 0.2568, 0.071, 0.8924], ["Ta", 0.9328, 0.4614, 0.8744], ["O", 0.7995, 0.815, 0.8533], ["O", 0.3817, 0.6849, 0.7158], ["O", 0.076, 0.6596, 0.8785], ["O", 0.8148, 0.1469, 0.6473], ["O", 0.505, 0.0049, 0.9653], ["O", 0.6934, 0.9224, 0.8131], ["O", 0.6089, 0.1804, 0.9133], ["O", 0.5091, 0.2001, 0.7285], ["Ta", 0.307, 0.0108, 0.7357], ["O", 0.5052, 0.3287, 0.8806], ["O", 0.2955, 0.7392, 0.8323], ["O", 0.1808, 0.865, 0.9645], ["O", 0.0644, 0.4459, 0.8442], ["O", 0.1626, 0.4085, 0.796], ["O", 0.4317, 0.9484, 0.7067], ["O", 0.0256, 0.0088, 0.6465], ["O", 0.4123, 0.3419, 0.7681], ["O", 0.693, 0.3431, 0.6445], ["Sm", 0.4834, 0.6088, 0.6749], ["O", 0.2724, 0.3399, 0.909], ["O", 0.0498, 0.1066, 0.8028], ["Ta", 0.3239, 0.5201, 0.9353], ["Ta", 0.3037, 0.2503, 0.877], ["O", 0.1687, 0.3508, 0.9629], ["O", 0.1889, 0.3213, 0.6483], ["O", 0.8259, 0.6517, 0.6463], ["Sm", 0.5438, 0.8906, 0.9274], ["Sm", 0.8139, 0.9652, 0.6714], ["O", 0.8332, 0.1854, 0.9617], ["O", 0.7796, 0.961, 0.9102], ["O", 0.3239, 0.6768, 0.7793]]}, "definitions": "The barrier for holes is the channel's valence edge less the insulator's, and that for electrons is the insulator's conduction edge less the channel's. By our own rule, the glass's valence edge passes over one filled level for every 20 anions, which in oxides usually puts it 0.2 to 0.7 eV under the highest, and with nitrogen can put it further. Its conduction edge passes over up to as many empty levels that are spread over fewer than ten atoms.", "run_times": ["r²SCAN and HSE06 on the channel's crystal in our DFT code (8 atoms): 8 s on 16 vCPUs (Intel Xeon).", "melt, quench and vibrations of the glass with PET-MAD, 6 runs (96 atoms): 1,898 to 2,671 s each on 4 vCPUs (AMD EPYC, Intel Xeon).", "r²SCAN relaxation of the glass in our DFT code, 6 runs (96 atoms): 141 to 667 s each on 16 vCPUs (AMD EPYC, Intel Xeon).", "levels of the glass in our DFT code, once with HSE06 and twice with dielectric-dependent PBE0, 6 runs (96 atoms): 195 to 432 s each on 16 vCPUs (AMD EPYC, Intel Xeon).", "melt and quench of the insulator on the channel with PET-MAD, 10 runs (270 atoms): 697 to 2,764 s each on 16 vCPUs (AMD EPYC, Intel Xeon).", "r²SCAN relaxation of the stack in our DFT code, 10 runs (366 atoms): 215 to 384 s each on 16 vCPUs (AMD EPYC, Intel Xeon)."]}